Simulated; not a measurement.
{"formula": "C16H12BrNO5S", "space_group": "P-1", "property": "relaxed structure and formation energy", "method": {"name": "r²SCAN+rVV10", "program": "dft", "known_error": "On molecular and organic crystals with hydrogen in our tests, none with a Hubbard U, it put 14 formation energies 0.1 eV per atom below their measured enthalpies, and made volumes 5% too small, on average. Its competing phases and elements may have used any of our builds. Put on one zero, their energies agreed within 0.13 meV per atom in nine of ten, but about one magnetic run in fifty ended in another state."}, "notes": ["The hull is built from a list of measured and predicted phases of these elements, in the same method. Most of those were relaxed by a learned potential and then loosely by DFT, which in a few left the potential's cell as it was.", "The formation energy leaves out zero-point energy, which matters with so much hydrogen.", "The cohesive energy is relative to free atoms, and not to free molecules.", "An organic compound can lie far above the hull and still keep, since its bonds change only over high barriers.", "The groups are judged by their atoms' distances, and leave out bonds to metals.", "A label such as C1 counts that element's sites, in the structure's order.", "The formation energy is relative to graphite, H₂ molecules, O₂ molecules, N₂ molecules, orthorhombic S₈ and solid Br₂.", "Our list of phases has no other structure of this formula, so none was compared.", "In a crystal of molecules, the gap in r²SCAN+rVV10 was typically 35 to 45% narrower than by G₀W₀ in our tests."], "values": {"formation_energy_eV_per_atom": -0.227, "energy_above_hull_meV_per_atom": 287, "cohesive_energy_eV_per_atom": 5.09, "band_gap_eV": 2.72, "gap_is_direct": true, "least_direct_gap_eV": 2.72, "density_g_per_cm3": 1.8, "volume_Å3_per_atom": 10.49, "magnetic_order": "none", "covalent_groups_of_non_metals_per_formula_unit": {"C16H12BrNO5S": 1}, "dimensions_of_bonding": 0, "is_polar": false, "nearest_neighbours_Å": {"C–H": 1.08, "C–O": 1.21, "C–C": 1.38, "C–N": 1.41, "O–S": 1.43, "C–Br": 1.9}, "neighbours": {"C1": "3 C (1 at 1.39, 1 at 1.40 and 1 at 1.45 Å)", "C2": "1 O at 1.21 Å and 2 C at 1.45 and 1.54 Å", "C3": "2 C at 1.38 and 1.40 Å (121° apart) and 1 Br at 1.90 Å", "C4, C5, C7, C8, C9, C11, C13 and C14": "1 H at 1.08 Å and 2 C at 1.38 to 1.40 Å (C–C–C 118 to 121°)", "C6": "1 H at 1.10 Å, 1 O at 1.40 Å, 1 N at 1.47 Å and 1 C at 1.54 Å", "C10": "2 C at 1.39 and 1.40 Å and 1 N at 1.41 Å", "C12": "2 O at 1.21 and 1.37 Å and 1 C at 1.49 Å", "C15": "2 C at 1.39 Å (122° apart) and 1 S at 1.76 Å", "C16": "3 H at 1.09 Å and 1 C at 1.49 Å", "H1, H2, H3, H4, H5, H6, H7, H8, H9, H10, H11 and H12": "1 C at 1.08 to 1.10 Å", "O1 and O2": "1 C at 1.21 Å", "O3": "2 C at 1.37 and 1.40 Å (116° apart)", "O4 and O5": "1 S at 1.43 to 1.44 Å", "N": "2 C at 1.41 and 1.47 Å (109° apart) and 1 S at 1.68 Å", "S": "2 O at 1.43 and 1.44 Å (121° apart), 1 N at 1.68 Å and 1 C at 1.76 Å", "Br": "1 C at 1.90 Å"}, "lowest_mixture_of_other_formulas": [{"formula": "C", "share_of_atoms": 0.431}, {"formula": "H2O", "space_group": "R-3", "share_of_atoms": 0.333, "formation_energy_eV_per_atom": -1.067, "structure_is_from": "the Materials Project"}, {"formula": "NH4Br", "space_group": "P-43m", "share_of_atoms": 0.167, "formation_energy_eV_per_atom": -0.6, "structure_is_from": "the Materials Project"}, {"formula": "CO2", "space_group": "Pa-3", "share_of_atoms": 0.042, "formation_energy_eV_per_atom": -1.384, "structure_is_from": "the Materials Project"}, {"formula": "S", "share_of_atoms": 0.028}], "energy_above_that_mixture_meV_per_atom": 287}, "structure": {"cell": {"a": 5.254, "b": 11.633, "c": 12.675, "alpha": 88.6, "beta": 79.01, "gamma": 83.1}, "sites": [["C", "2i", 0.0075, 0.3834, 0.1514], ["C", "2i", 0.056, 0.2589, 0.1345], ["C", "2i", 0.0626, 0.5828, 0.1342], ["C", "2i", 0.0945, 0.7925, 0.3861], ["C", "2i", 0.1305, 0.6791, 0.4229], ["C", "2i", 0.1688, 0.7928, 0.7913], ["C", "2i", 0.1594, 0.4691, 0.1078], ["C", "2i", 0.1804, 0.3897, 0.7992], ["C", "2i", 0.2107, 0.8792, 0.4262], ["C", "2i", 0.2369, 0.5901, 0.7819], ["C", "2i", 0.2832, 0.6511, 0.5], ["C", "2i", 0.3094, 0.9765, 0.7985], ["C", "2i", 0.3335, 0.4754, 0.7568], ["C", "2i", 0.3627, 0.8528, 0.5039], ["C", "2i", 0.3977, 0.7387, 0.5396], ["C", "2i", 0.4574, 0.0458, 0.8572], ["H", "2i", 0.0268, 0.1849, 0.6731], ["H", "2i", 0.0387, 0.6117, 0.3923], ["H", "2i", 0.0942, 0.8366, 0.7239], ["H", "2i", 0.1806, 0.9674, 0.3974], ["H", "2i", 0.254, 0.2999, 0.7814], ["H", "2i", 0.3099, 0.563, 0.5291], ["H", "2i", 0.3457, 0.4454, 0.0553], ["H", "2i", 0.3241, 0.0882, 0.9258], ["H", "2i", 0.3908, 1.01, 0.1123], ["H", "2i", 0.4519, 0.9184, 0.5379], ["H", "2i", 0.5399, 0.1118, 0.8035], ["H", "2i", 0.5228, 0.4519, 0.7074], ["O", "2i", 0.2215, 0.0067, 0.7196], ["O", "2i", 0.2304, 0.2019, 0.0749], ["O", "2i", 0.2786, 0.8713, 0.8466], ["O", "2i", 0.2718, 0.4059, 0.3773], ["O", "2i", 0.298, 0.1948, 0.3402], ["N", "2i", 0.3574, 0.6914, 0.7541], ["S", "2i", 0.4209, 0.2943, 0.3585], ["Br", "2i", 0.2597, 0.7034, 0.076]], "relaxed_in": "r²SCAN+rVV10", "before_relaxation": {"source": "a measured one from the Crystallography Open Database", "space_group": "P-1", "cell": {"a": 5.333, "b": 11.726, "c": 13.064, "alpha": 88.69, "beta": 78.85, "gamma": 83.8}, "sites": [["C", "2i", 0.0137, 0.3809, 0.1536], ["C", "2i", 0.0625, 0.257, 0.1394], ["C", "2i", 0.0634, 0.5781, 0.1346], ["C", "2i", 0.1028, 0.7867, 0.3871], ["C", "2i", 0.1385, 0.6763, 0.4225], ["C", "2i", 0.1583, 0.7968, 0.787], ["C", "2i", 0.1602, 0.4668, 0.1096], ["C", "2i", 0.1725, 0.3945, 0.7994], ["C", "2i", 0.2071, 0.8746, 0.4274], ["C", "2i", 0.2237, 0.5944, 0.7796], ["C", "2i", 0.2788, 0.6525, 0.5005], ["C", "2i", 0.2875, 0.981, 0.8019], ["C", "2i", 0.3214, 0.4804, 0.7558], ["C", "2i", 0.3494, 0.8529, 0.5062], ["C", "2i", 0.3835, 0.741, 0.541], ["C", "2i", 0.4338, 0.0483, 0.8591], ["H", "2i", 0.0246, 0.1914, 0.658], ["H", "2i", 0.0681, 0.6151, 0.3938], ["H", "2i", 0.1333, 0.8328, 0.7247], ["H", "2i", 0.182, 0.9514, 0.4015], ["H", "2i", 0.2334, 0.3157, 0.7833], ["H", "2i", 0.304, 0.576, 0.5273], ["H", "2i", 0.3235, 0.4471, 0.0646], ["H", "2i", 0.3494, 0.0547, 0.9309], ["H", "2i", 0.3958, 0.9897, 0.1454], ["H", "2i", 0.4223, 0.9119, 0.5369], ["H", "2i", 0.4433, 0.1235, 0.8289], ["H", "2i", 0.486, 0.4638, 0.7109], ["O", "2i", 0.1992, 0.0144, 0.7284], ["O", "2i", 0.2307, 0.2009, 0.0801], ["O", "2i", 0.2687, 0.8729, 0.8427], ["O", "2i", 0.2906, 0.3998, 0.3753], ["O", "2i", 0.3193, 0.1897, 0.3417], ["N", "2i", 0.3419, 0.6959, 0.7511], ["S", "2i", 0.4404, 0.2892, 0.3578], ["Br", "2i", 0.2567, 0.6991, 0.0748]]}}, "measured": ["Measured at 223 K: a = 5.333 Å, b = 11.726 Å, c = 13.064 Å, α = 88.69°, β = 78.85° and γ = 83.80° (Journal of Organic Chemistry, 2009; COD 4024850). The relaxed volume is 5.2% smaller. In the measured cell, the relaxed fractional coordinates put every atom but H within 0.17 Å of its measured place, and every H within 0.57 Å. A measured place of H is often rough, above all where it was found with X-rays, which hardly see H and put it too near the atom that it is bonded to."], "notes_on_the_results": {"notes": ["DFT reaches this structure both by itself and after a learned potential has taken the relaxation's first steps. No distortion of lower symmetry was looked for, except any that an order of spins or orbitals brings, so the crystal may be unstable against one.", "Its volume ends 5% smaller than in the measured structure from which it began. The calculation leaves out thermal and zero-point expansion.", "The strongest bonds, judged by their lengths, form separate C₁₆H₁₂O₅NSBr groups, and the shortest contact between those is H–H at 2.18 Å. Between atoms other than H it is O–O at 2.96 Å.", "No moments survive from a start with parallel spins.", "The band gap is direct, at the zone-boundary point k = (0.5, 0, 0). The conduction bands are as low at a point near k = (0.43, 0, 0.56), to within 0.01 eV. Here k is in the reciprocal axes of the conventional cell."]}, "run_times": {"relaxation_and_ground_state": ["The learned potential PET-MAD, first guess at the structure, which DFT may not use (72 atoms): 32 s on 4 vCPUs (Intel Xeon).", "r²SCAN+rVV10 single point, 2 runs (72 atoms, 16 k-points, spin-polarised): 14 to 17 s each on 16 vCPUs (AMD EPYC).", "r²SCAN+rVV10 relaxation, 5 runs (72 atoms): from 13 s (16 k-points, 2 steps) to 2.3 min (12 k-points, 14 steps) on 16 vCPUs, summing to 4.1 min.", "r²SCAN+rVV10 single point with band energies, 3 runs (72 atoms, 16 k-points): from 30 s (bands at 15 k-points) to 33 s (bands at 61 k-points) on 16 vCPUs, summing to 94 s.", "Together these used 1.7 vCPU-hours."]}}